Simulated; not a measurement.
{"formula": "CsAlBr4", "space_group": "Pnma", "property": "Seebeck coefficient against doping and temperature", "of": {"carriers": "electrons"}, "method": {"name": "Boltzmann equation at a constant relaxation time, on HSE06's bands with spin–orbit coupling, as our own script fitted them to its levels and r²SCAN's", "program": "The DFT code and BoltzTraP2 26.3.1", "known_error": "In our only tests with gaps over 1 eV in r²SCAN, on three oxides and TiCoSb, whose gaps reach 2.2 eV, it fell short of all 14 measured coefficients, typically by a third. Our checks add no k-points between the lines that a note describes, so a value can occasionally be off by several times what they show, above all where many bands cross near an edge, as in a supercell."}, "notes": ["Each mass is that of one parabolic band with as many electrons and the same conductivity or Seebeck coefficient.", "The values without an axis are for grains of all orientations side by side.", "While one sign of carrier conducts, the coefficient depends on how the relaxation time changes with energy, and not on its length. The second set of values has scattering in proportion to the density of states, which in doped crystals missed measurements by more, nearly always falling short, and sometimes had the wrong sign.", "The highest power factor is sought among the dopings of 10¹⁷ to 10²¹ per cm³ that give the coefficient the carriers' own sign, and leave the Fermi level within 0.5 eV of the gap.", "Doping only moves the Fermi level in the static crystal's bands, which is crude at 10²¹ per cm³. Phonon drag and polarons are left out, and whether the crystal can be so doped or so heated isn't calculated.", "The remaining notes are on the crystal's structure and ground state.", "The gap of a halide in r²SCAN+rVV10 is typically 25 to 35% too narrow, by our tests."], "caution": "Some of these results are doubtful; see the notes after them.", "structure": {"cell": {"a": 12.082, "b": 7.404, "c": 9.791}, "sites": [["Cs", "4c", 0.1811, 0.25, 0.1731], ["Al", "4c", 0.0727, 0.25, 0.6926], ["Br", "4c", 0.2277, 0.25, 0.5555], ["Br", "4c", 0.4101, 0.25, 0.9291], ["Br", "8d", 0.0818, 0.0002, 0.8335]], "relaxed_in": "r²SCAN+rVV10", "starting_structure": "a measured one from the Crystallography Open Database"}, "values": {"net_doping_per_cm3": [1e+18, 1e+19, 1e+20, 1e+21], "seebeck_coefficient_microvolt_per_K": {"300 K": [-366, -180, -52, null], "600 K": [-457, -263, -100, null], "900 K": [-513, -317, -142, null]}, "seebeck_coefficient_with_scattering_by_density_of_states_microvolt_per_K": {"300 K": [-321, -139, -26, null], "600 K": [-406, -213, -56, null], "900 K": [-454, -259, -83, null]}, "seebeck_coefficient_by_axis_microvolt_per_K": {"a": {"300 K": [-365, -178, -49, null], "600 K": [-453, -258, -91, null], "900 K": [-501, -304, -122, null]}, "b": {"300 K": [-368, -181, -54, null], "600 K": [-460, -266, -106, null], "900 K": [-520, -325, -154, null]}, "c": {"300 K": [-367, -180, -52, null], "600 K": [-457, -263, -100, null], "900 K": [-514, -318, -144, null]}}, "conductivity_over_relaxation_time_1e18_per_ohm_m_s": {"300 K": [0.074, 0.73, 6.6, null], "600 K": [0.07, 0.69, 6.3, null], "900 K": [0.065, 0.65, 5.9, null]}, "conductivity_over_relaxation_time_by_axis_1e18_per_ohm_m_s": {"a": {"300 K": [0.068, 0.67, 5.8, null], "600 K": [0.063, 0.63, 5.5, null], "900 K": [0.057, 0.56, 4.9, null]}, "b": {"300 K": [0.083, 0.82, 7.5, null], "600 K": [0.079, 0.79, 7.4, null], "900 K": [0.076, 0.75, 7.1, null]}, "c": {"300 K": [0.07, 0.7, 6.3, null], "600 K": [0.067, 0.66, 6.0, null], "900 K": [0.063, 0.62, 5.7, null]}}, "fermi_level_above_the_conduction_band_bottom_eV": {"300 K": [-0.04, 0.03, 0.2, null], "600 K": [-0.15, -0.02, 0.18, null], "900 K": [-0.27, -0.08, 0.15, null]}, "conductivity_mass_in_electron_masses": {"300 K": [0.38, 0.39, 0.43, null], "600 K": [0.4, 0.41, 0.45, null], "900 K": [0.43, 0.44, 0.48, null]}, "seebeck_mass_in_electron_masses": {"300 K": [0.37, 0.37, 0.38, null], "600 K": [0.38, 0.38, 0.39, null], "900 K": [0.39, 0.39, 0.4, null]}, "highest_power_factor_over_relaxation_time_1e10_W_per_m_K2_s": {"300 K": 2.5, "600 K": 6.6, "900 K": 12}, "doping_at_that_power_factor_per_cm3": {"300 K": 2e+19, "600 K": 5e+19, "900 K": 1e+20}, "seebeck_coefficient_at_that_power_factor_microvolt_per_K": {"300 K": -134, "600 K": -139, "900 K": -137}, "gap_of_these_bands_eV": 5.56}, "ground_state": {"method": "r²SCAN+rVV10", "program": "dft", "energy_above_hull_meV_per_atom": 5, "magnetic_order": "none"}, "notes_on_the_results": {"notes": ["The bands are r²SCAN's, corrected by a fit to HSE06's own levels at 35 k-points. Near the edges the fit misses a point that is left out of it by about 3 meV, on average.", "The bands have a gap of 5.56 eV, against a gap of 5.04 eV in r²SCAN with spin–orbit coupling.", "The sums count the calculated bands' states within 1.2 eV of the band edges, with BoltzTraP2's limit on the Fermi function's argument (fd._FD_XMAX) set to 60. For the second set, our script finds the mean squared velocity at each energy in bins of 0.005 meV, on up to eight randomly shifted k-meshes.", "BoltzTraP2 interpolated the bands from 168 k-points that symmetry leaves distinct, and misses further points near the edges by about 1 meV. The crystal's lattice planes lie up to 12.1 Å apart, so each k-point near a band edge was put on a line of 12 across the zone, at right angles to those planes. As a check, the sums were repeated with lines of half as many, and with a Fourier series that is smoother from one line to the next, each time with other random shifts. That changes the given tables of Seebeck coefficients and conductivities by 1% or less, with a coefficient's size taken as at least 86 μV/K and at most 500.", "A null Seebeck coefficient at one doping is where the Fermi level would lie over 0.5 eV beyond the gap, which wasn't calculated.", "The remaining notes are on the crystal's structure and ground state.", "The crystal lies 5 meV per atom above another structure of this formula, one built by analogy with a form of CsTlBr₄, in space group P2_12_12_1."]}, "run_times": {"this_property": ["r²SCAN single point (24 atoms, 12 k-points): 19 s on 4 vCPUs (AMD EPYC).", "r²SCAN single point (24 atoms, 54 k-points): 12 s on 16 vCPUs (AMD EPYC).", "r²SCAN single point with band energies (24 atoms, 12 k-points, bands at 47 k-points): 18 s on 16 vCPUs (AMD EPYC).", "r²SCAN single point with band energies (24 atoms, 12 k-points, bands at 4 k-points): 31 s on 4 vCPUs (Intel Xeon).", "r²SCAN+SOC single point with band energies, 4 runs (24 atoms, 12 k-points): from 12 s (bands at 5 k-points) to 2.1 min (bands at 57 k-points) on 16 vCPUs, summing to 3.1 min.", "Gaussian-process model of a hybrid's correction to the bands, 3 runs: 1 s each on 4 vCPUs (AMD EPYC), summing to 3 s.", "HSE06+SOC single point with band energies, 4 runs (24 atoms, 8 k-points, light settings): from 2.5 min (bands at 6 k-points) to 6.1 min (bands at 9 k-points) on 32 vCPUs (Intel Xeon), summing to 17 min.", "r²SCAN+SOC single point with band energies, 2 runs (24 atoms, 12 k-points, bands at 52 k-points): 3.2 to 3.5 min each on 16 vCPUs (Intel Xeon).", "BoltzTraP2, band interpolation and Boltzmann transport, 3 runs (24 atoms, 29 bands): from 14 s to 16 s (both of those: 168 irreducible k-points) on 4 vCPUs (AMD EPYC), summing to 45 s.", "Together these used 12 vCPU-hours."]}}